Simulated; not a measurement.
{"formula": "CaLa2Ni3Pt6", "space_group": "R-3m", "property": "Bader charges", "method": {"name": "r²SCAN, with Bader's analysis of the density", "program": "our DFT code", "known_error": "In our tests on over 100 crystals, our DFT code's and VASP's mean charges of an element differed by 0.01 e in the median, and by about 0.3 e at most, in perchlorates, where our DFT code's match a calculation with all the electrons."}, "notes": ["Sites are numbered by element in the order of the structure's list, and are given only where an element's atoms differ by 0.05 e or more.", "A Bader charge is not an oxidation state: in a salt it's usually smaller, and in an alloy it also counts how the atoms share the space.", "Our own script averages the atoms' charges, and gives any maximum of the density on a bond between two like atoms of a non-metal or metalloid to those atoms.", "Electrons between the atoms, as in an electride, count as an atom's unless the density has a maximum there.", "The values leave out spin–orbit coupling.", "The remaining notes are on the crystal's structure and ground state.", "r²SCAN can give a metal moments that are too large, or that the real one lacks, and can choose the wrong order."], "structure": {"cell": {"a": 5.44, "c": 25.032}, "sites": [["Ca", "3a", 0, 0, 0], ["La", "6c", 0, 0, 0.1389], ["Ni", "3b", 0, 0, 0.5], ["Ni", "6c", 0, 0, 0.3326], ["Pt", "18h", 0.1668, 0.8332, 0.2527]], "relaxed_in": "r²SCAN", "starting_structure": "a calculated one from the Open Quantum Materials Database"}, "values": {"mean_charges_e": {"Ca": 1.45, "La": 1.53, "Ni": 0.1, "Pt": -0.8}, "charges_of_unlike_sites_e": {"Ni1": -0.05, "Ni2": 0.17}, "mean_basin_volumes_Å3": {"Ca": 13.4, "La": 19.4, "Ni": 12.9, "Pt": 20.5}}, "ground_state": {"method": "r²SCAN", "program": "our DFT code", "energy_above_hull_meV_per_atom": 76, "magnetic_order": "ferromagnetic"}, "run_times": {"this_property": ["Our DFT code, r²SCAN single point with Bader charges (12 atoms, 512 k-points, spin-polarised): 61 s on 16 vCPUs (Intel Xeon)."]}}